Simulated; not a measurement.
{"formula": "V12PtSi3", "space_group": "Pmmm", "property": "orbital make-up of the electronic states", "method": {"name": "r²SCAN, with Löwdin's projections of the states", "program": "our DFT code", "known_error": "In our tests on 61 crystals, our DFT code and VASP agreed within 0.05 eV on a centre and 1 point on a share nine times in ten, but another choice of orbitals often changes a share by 10 to 60% of itself, and typically moves a centre by 0.1 eV, or by 0.3 for an early metal's d and 0.7 for a metal's p."}, "notes": ["Our DFT code projects the states on free atoms' orbitals, made orthogonal by Löwdin's method, and our own script averages over energy, so counts and shares are approximate.", "A shell's centre is the mean energy of the middle 80% of its filled states, over all its element's atoms, and its marks are the means around their 10% and 90% points. Its count includes its share of the bonds, so a formally empty shell has one too.", "Energies are from the Fermi level, and states are counted down to −12 eV, or −17 for V 3d and Si 3p. A shell may have gaps between its marks, so its centre is a mean and needn't be a level. Weight in a distant band can pull a mark far out, and the centre too.", "Densities of states are of both spins, and are converged to about 5%, except beside narrow peaks and in dips. Those at the Fermi level are averaged over about 0.1 eV, so beside a steep edge they take in its tail.", "The rest of the states lies in shells that aren't named, such as most elements' outer s, or in no orbital, as between the atoms. Most metals' empty p shells aren't projected on, so their neighbours' counts and shares take in part of that weight.", "These states are calculated without spin–orbit coupling, which would split Pt 5d."], "structure": {"cell": {"a": 4.706, "b": 4.704, "c": 9.406}, "sites": [["V", "2m", 0, 0.2477, 0], ["V", "2n", 0, 0.2494, 0.5], ["V", "2s", 0.5, 0, 0.1218], ["V", "2s", 0.5, 0, 0.3698], ["V", "4x", 0.2469, 0.5, 0.2546], ["Pt", "1f", 0.5, 0.5, 0], ["Si", "1h", 0.5, 0.5, 0.5], ["Si", "2q", 0, 0, 0.2523]], "relaxed_in": "r²SCAN", "starting_structure": "a calculated one from the Alexandria database"}, "values": {"filled_shells": {"V 3d": {"electrons_per_atom": 4.0, "centre_eV": -1.64, "lower_mark_eV": -4.2, "upper_mark_eV": -0.3}, "Pt 5d": {"electrons_per_atom": 8.7, "centre_eV": -5.08, "lower_mark_eV": -5.6, "upper_mark_eV": -3.2}, "Si 3p": {"electrons_per_atom": 3.2, "centre_eV": -3.62, "lower_mark_eV": -5.3, "upper_mark_eV": -1.6}}, "states_at_the_fermi_level_per_eV_per_atom": 0.98, "mean_states_per_eV_per_atom_in_ranges_from_the_fermi_level": {"−1.5 to 0 eV": 1.13, "−0.3 to 0 eV": 1.18, "0 to 0.3 eV": 0.9, "0 to 1.5 eV": 0.73}, "shares_at_the_fermi_level_percent": {"V 3d": 84, "Si 3p": 3, "Pt 5d": 1, "the rest": 12}, "states_at_the_fermi_level_per_eV_per_atom_of_its_element": {"V 3d": 1.09, "Pt 5d": 0.2, "Si 3p": 0.16}}, "ground_state": {"method": "r²SCAN", "program": "our DFT code", "energy_above_hull_meV_per_atom": 0, "magnetic_order": "none"}, "notes_on_the_results": {"notes": ["Within 1.5 eV of the Fermi level the density of states, per eV and atom and averaged over about 0.1 eV, is highest (1.33) at the lower end of that range. Within 1.5 eV of the Fermi level it is lowest (0.48) at +0.70 eV."]}, "run_times": {"this_property": ["Our DFT code, r²SCAN single point with density of states (16 atoms, 256 k-points, 1,372-point k-mesh for the density of states): 39 s on 16 vCPUs (AMD EPYC)."]}}